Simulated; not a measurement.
{"formula": "HfNbSn4", "space_group": "I4/mcm", "property": "Mössbauer parameters", "of": {"nucleus": "119Sn"}, "method": {"name": "r²SCAN", "program": "dft", "known_error": "In our tests its isomer shifts missed 27 measured ones by 0.12 mm/s on average, and its splittings were typically a quarter off, and too large for tin(II)."}, "notes": ["The parameters are for atoms at rest. Velocities are for the γ ray of 23.87 keV. The splitting has the sign of eQVzz, for the excited level's tabulated quadrupole moment Q of −132 mb (Stone, IAEA, INDC(NDS)-0833, 2021).", "The isomer shift is against CaSnO₃ or SnO₂, from the density at the nucleus by a straight line that is fitted to the measured shifts of 27 sites. How well it ranks similar crystals hasn't been tested.", "Spin–orbit coupling is left out, which can move the gradients at and beside Hf and Sn. In our tests it moved some heavy elements' by next to nothing, and Bi's in Bi₂Se₃ by over half.", "The remaining notes are on the crystal's structure and ground state.", "r²SCAN puts grey tin, the reference for Sn, about 0.1 eV per atom too far below white tin, the metal (against the real difference in Mehl et al., arXiv:2010.07168). So a metal's formation energy can be about 0.1 eV too high for each Sn atom, as our fit to measured intermetallics also finds, with a wide scatter. That changes its energy above the hull only where elemental Sn is a competing phase."], "structure": {"cell": {"a": 7.021, "c": 11.517}, "sites": [["Hf", "4c", 0, 0, 0], ["Nb", "4a", 0, 0, 0.25], ["Sn", "16l", 0.155, 0.655, 0.1359]], "relaxed_in": "r²SCAN", "starting_structure": "a calculated one from the Alexandria database"}, "values": {"sites": {"Sn": {"isomer_shift_mm_per_s": 2.07, "quadrupole_splitting_mm_per_s": 1.98, "Vzz_1e21_V_per_m2": -23.7, "asymmetry": 0.25, "Vzz_axis": "at right angles to c"}}}, "ground_state": {"method": "r²SCAN", "program": "dft", "energy_above_hull_meV_per_atom": 61, "magnetic_order": "none"}, "notes_on_the_results": {"notes": ["By Löwdin's projections, Sn's valence shell holds 1.43 s and 2.66 p electrons, of which the p orbital along the axis of Vzz holds 1.06 electrons, and the two across it 0.80 each on average. These counts move charge from anions to cations, so they compare only between sites with like neighbours, and to about 0.03 electron. In our tests such counts followed large changes of a gradient, but not always those of about 10%. In a few test crystals an s electron was worth about +3.6 mm/s of shift, and a p electron −0.4."]}, "run_times": {"this_property": ["r²SCAN single point with electric field gradients (12 atoms, 9×9×9 k-mesh): 10 s on 16 vCPUs (AMD EPYC).", "r²SCAN single point with electric field gradients (12 atoms, 7×7×7 k-mesh): 48 s on 4 vCPUs (Intel Xeon).", "r²SCAN single point (12 atoms, 7×7×7 k-mesh): 68 s on 4 vCPUs (Intel Xeon).", "Together these used 10 vCPU-minutes."]}}